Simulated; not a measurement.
{"formula": "K2Mg(SeO4)2·6H2O", "space_group": "P2_1/c", "property": "electric field gradients and quadrupole couplings", "method": {"name": "r²SCAN", "program": "dft", "known_error": "In our tests on 74 crystals, 83 quadrupole couplings of various elements lay typically 10% from the measured ones, and within 25% four times in five, though small ones can be far off."}, "notes": ["The gradients are for atoms at rest. Vzz is the tensor's principal value of largest size. A coupling is the size of eQVzz/h, for the isotope's tabulated quadrupole moment Q (Stone, IAEA, INDC(NDS)-0833, 2021). A site's number counts its element's sites in the structure's order.", "Our tests had no ²H. Where water or a CH₃, NH₃ or NH₄ group turns, a measured coupling is an average, and can be far smaller.", "The remaining notes are on the crystal's structure and ground state.", "The gap in r²SCAN is typically 20 to 30% too narrow, by our tests."], "caution": "Some of these results are doubtful; see the notes after them.", "structure": {"cell": {"a": 6.248, "b": 12.329, "c": 9.191, "beta": 103.8}, "sites": [["K", "4e", 0.3367, 0.1626, 0.6367], ["Mg", "2a", 0, 0, 0], ["H", "4e", 0.0029, 0.1884, 0.8599], ["H", "4e", 0.0741, 0.5993, 0.7627], ["H", "4e", 0.097, 0.1224, 0.249], ["H", "4e", 0.3185, 0.0819, 0.2146], ["H", "4e", 0.338, 0.5576, 0.396], ["H", "4e", 0.3399, 0.64, 0.5268], ["Se", "4e", 0.2788, 0.6339, 0.0868], ["O", "4e", 0.0306, 0.113, 0.8345], ["O", "4e", 0.0349, 0.6746, 0.1069], ["O", "4e", 0.1684, 0.1064, 0.1675], ["O", "4e", 0.2543, 0.5714, 0.9262], ["O", "4e", 0.2899, 0.5675, 0.4893], ["O", "4e", 0.3926, 0.5499, 0.2232], ["O", "4e", 0.4457, 0.7388, 0.0951]], "relaxed_in": "r²SCAN", "starting_structure": "a measured one from the Crystallography Open Database"}, "values": {"sites": {"K": {"Vzz_1e21_V_per_m2": 0.75, "asymmetry": 0.72, "isotope": "39K", "quadrupole_coupling_size_MHz": 1.1, "highest_NQR_line_MHz": 0.595}, "Mg": {"Vzz_1e21_V_per_m2": -1.17, "asymmetry": 0.19, "Vzz_axis": "towards a neighbouring O", "isotope": "25Mg", "quadrupole_coupling_size_MHz": 5.62, "highest_NQR_line_MHz": 1.67}, "H1": {"Vzz_1e21_V_per_m2": 3.29, "asymmetry": 0.11, "isotope": "2H", "quadrupole_coupling_size_MHz": 0.228, "highest_NQR_line_MHz": 0.177}, "H2": {"Vzz_1e21_V_per_m2": 3.11, "asymmetry": 0.11, "isotope": "2H", "quadrupole_coupling_size_MHz": 0.215, "highest_NQR_line_MHz": 0.167}, "H3": {"Vzz_1e21_V_per_m2": 3.5, "asymmetry": 0.11, "isotope": "2H", "quadrupole_coupling_size_MHz": 0.242, "highest_NQR_line_MHz": 0.188}, "H4": {"Vzz_1e21_V_per_m2": 3.35, "asymmetry": 0.12, "isotope": "2H", "quadrupole_coupling_size_MHz": 0.231, "highest_NQR_line_MHz": 0.18}, "H5": {"Vzz_1e21_V_per_m2": 3.33, "asymmetry": 0.14, "isotope": "2H", "quadrupole_coupling_size_MHz": 0.23, "highest_NQR_line_MHz": 0.181}, "H6": {"Vzz_1e21_V_per_m2": 3.27, "asymmetry": 0.13, "isotope": "2H", "quadrupole_coupling_size_MHz": 0.226, "highest_NQR_line_MHz": 0.177}, "Se": {"Vzz_1e21_V_per_m2": -1.71, "asymmetry": 0.63}, "O1": {"Vzz_1e21_V_per_m2": -12.3, "asymmetry": 0.83, "isotope": "17O", "quadrupole_coupling_size_MHz": 7.64, "highest_NQR_line_MHz": 2.08}, "O2": {"Vzz_1e21_V_per_m2": 17.0, "asymmetry": 0.07, "isotope": "17O", "quadrupole_coupling_size_MHz": 10.5, "highest_NQR_line_MHz": 3.15}, "O3": {"Vzz_1e21_V_per_m2": -13.0, "asymmetry": 0.83, "isotope": "17O", "quadrupole_coupling_size_MHz": 8.06, "highest_NQR_line_MHz": 2.19}, "O4": {"Vzz_1e21_V_per_m2": 17.2, "asymmetry": 0.05, "isotope": "17O", "quadrupole_coupling_size_MHz": 10.7, "highest_NQR_line_MHz": 3.2}, "O5": {"Vzz_1e21_V_per_m2": -13.2, "asymmetry": 0.75, "isotope": "17O", "quadrupole_coupling_size_MHz": 8.2, "highest_NQR_line_MHz": 2.26}, "O6": {"Vzz_1e21_V_per_m2": 17.0, "asymmetry": 0.05, "isotope": "17O", "quadrupole_coupling_size_MHz": 10.5, "highest_NQR_line_MHz": 3.15}, "O7": {"Vzz_1e21_V_per_m2": 16.8, "asymmetry": 0.06, "isotope": "17O", "quadrupole_coupling_size_MHz": 10.4, "highest_NQR_line_MHz": 3.13}}}, "ground_state": {"method": "r²SCAN", "program": "dft", "energy_above_hull_meV_per_atom": 0, "magnetic_order": "none"}, "notes_on_the_results": {"notes": ["Where the asymmetry is near 1, Vzz's sign and axis say little."]}, "run_times": {"this_property": ["r²SCAN single point with electric field gradients (62 atoms, 63 k-points): 20 s on 16 vCPUs (AMD EPYC)."]}}